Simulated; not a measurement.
{"formula": "BaCa2Mg3", "space_group": "P4/mmm", "property": "Bader charges", "method": {"name": "r²SCAN, with Bader's analysis of the density", "program": "our DFT code", "known_error": "In our tests on over 100 crystals, our DFT code's and VASP's mean charges of an element differed by 0.01 e in the median, and by about 0.3 e at most, in perchlorates, where our DFT code's match a calculation with all the electrons."}, "notes": ["Sites are numbered by element in the order of the structure's list, and are given only where an element's atoms differ by 0.05 e or more.", "A Bader charge is not an oxidation state: in a salt it's usually smaller, and in an alloy it also counts how the atoms share the space.", "Our own script averages the atoms' charges, and gives any maximum of the density on a bond between two like atoms of a non-metal or metalloid to those atoms.", "Electrons between the atoms, as in an electride, count as an atom's unless the density has a maximum there."], "values": {"mean_charges_e": {"Ba": 0.89, "Ca": 1.19, "Mg": -1.09}, "charges_of_unlike_sites_e": {"Mg1": -1.19, "Mg2": -1.04}, "mean_basin_volumes_Å3": {"Ba": 35.4, "Ca": 18.8, "Mg": 44.9}}, "structure": {"cell": {"a": 4.073, "c": 12.522}, "sites": [["Ba", "1a", 0, 0, 0], ["Ca", "2g", 0, 0, 0.344], ["Mg", "1d", 0.5, 0.5, 0.5], ["Mg", "2h", 0.5, 0.5, 0.1978]], "relaxed_in": "r²SCAN", "starting_structure": "a calculated one from the Alexandria database"}, "ground_state": {"method": "r²SCAN", "program": "our DFT code", "energy_above_hull_meV_per_atom": 37, "magnetic_order": "none"}, "run_times": {"this_property": ["Our DFT code, r²SCAN single point with Bader charges (6 atoms, 432 k-points): 11 s on 4 vCPUs (AMD EPYC)."]}}